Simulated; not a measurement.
{"fragment": "Rh(EtCp)", "formula": "RhC7H9", "covered_by": "N*, 4 in the cell, or 4.0 a nm²", "abbreviations": {"EtCp": "ethylcyclopentadienyl, C7H9"}, "face": "Rh(111)", "about": "Part of a network of reactions for the thermal atomic layer deposition of Rh on itself. The slab was cut from the crystal at rev-vdW-DF2's lattice (a = 3.811 Å), and is 6.6 Å thick, with its lowest 50% of atoms held. In rev-vdW-DF2's tests of this slab with Cl, CO and an adatom, a finer k-mesh than the energies' moved an energy of adsorption by up to 0.01 eV (0.6%), a wider cell (where the site was the same) by 0.04 eV (2.1%), and more held layers by 0.06 eV (3.0%), where the percentages are of those energies' mean size. The clean slab has no moment in rev-vdW-DF2, but r²SCAN+rVV10 has a magnetic state that is 3 meV an atom lower, which isn't used.", "method": "Plane-wave PAW DFT in our DFT code. rev-vdW-DF2 made the structures and vibrations, from starts that learned potentials proposed, and r²SCAN+rVV10, optB88-vdW and RPBE are single points on those structures. optB88-vdW is close kin to rev-vdW-DF2, so their agreement shows little. RPBE has no dispersion, so it binds large fragments too weakly, to the slab and to each other. A star marks what is adsorbed. Energies are electronic, with no zero-point energy unless they say so. PET-MAD ran with D3 dispersion. The slab is Rh64, with its lowest 32 atoms held, in a cell of 1.01 nm² by 25 Å, with a dipole correction. Its k-mesh is 2×2 shifted for structures and 3×3 shifted for energies, which are extrapolated from a Gaussian smearing of 0.2 eV. Each energy had a search for lower electronic states. rev-vdW-DF2's also tested for a magnet, and the other methods have spin only where it found one. In a bond or a structure the slab's atoms are marked (s) and the layer's (l), and z is from the slab's highest atom under the layer alone. Atoms count as bonded within 1.22 times the sum of their covalent radii plus 0.1 Å, and hollows of different stacking aren't told apart. Wavenumbers are with the slab held still, so by the reduced mass the stretch of a bond to one of its atoms is too low, by up to about half where that atom is much the lighter. The layer is held still too, so the stretch of a heavy atom's bond to one of its light atoms can be several times too low. The layer's copies are spectators, and whatever the equation names is added to them. Every structure has that same count, which stay whole on the slab but are arranged anew, and its energy is taken against the layer alone, as its own search arranged it, which needn't be the lowest way. What is added can squeeze the spectators into the rest of a small cell, which can cost more than on a wide face at this coverage. Only a metal atom that is added, bare or in a complex, may bond to spectators, and not if one of its ligands is their like. Any other bond to one counts as another species, and so as another step. Whether such a layer would form, or last at a process's temperature, isn't tested here.", "the_layer_alone_in_rev-vdW-DF2": {"copies_by_their_bonds": {"N to 3 Rh": 4}}, "known_errors": ["Against 9 binding energies of H, O and small molecules on Ru, Rh and Ir, derived from measurements, the mean absolute error was 0.33 eV (29% of the mean size) in rev-vdW-DF2, 0.49 (43%) in r²SCAN+rVV10, 0.33 (29%) in optB88-vdW and 0.29 (25%) in RPBE. In rev-vdW-DF2, all of them were too strong. RPBE's error is mostly that of NH₃ and two alkanes, which it binds too weakly or not at all. In rev-vdW-DF2, 7 differences between them of over 0.2 eV (0.61 on average) were 25% off, and 100% had the right sign. So rev-vdW-DF2 missed our pass mark (0.2 eV and 25%, with differences under 50% off and 85% right in sign). Trends between faces are barely tested. No measured case had a halogen, a precursor or a large ligand, or was on Mo or a compound.", "In all 26 whole reactions that were checked against tabulated enthalpies (of metal halides, carbonyls and RuO₄), all four methods put the way from the gaseous precursor to the film too far uphill, by a mean 1.6 to 1.9 eV a molecule (47% to 57% of the mean size). Their spread doesn't show this error, and how it's shared among the steps is unknown.", "That check is of clean faces. Among spectators only two values were checked, water's binding among O on Ru and CO's barrier to burning among O on Rh (with 0.44 of a layer, against the measured 0.5), and the mean absolute error was 0.18 eV (20% of the mean size) in rev-vdW-DF2, 0.33 (37%) in r²SCAN+rVV10, 0.18 (21%) in optB88-vdW and 0.27 (30%) in RPBE. These are too few for a pass.", "A lower arrangement may exist. A fragment that is no step's reactant has seldom had such a start.", "Of 161 random states and tops on covered faces, a search twice as long from another seed found one lower by over 0.1 eV for 29 (18%), by 1.12 eV at most, and only a higher one for 25. It found one for 1 of the 2 that had none.", "In 14 random cases with no spin in the narrower cells, VASP's r²SCAN+rVV10 gave the saddles' heights over their two ends within 0.008 eV of this program's on average (1.0% of their mean size), and 0.04 eV at worst."], "search": "The learned potential PET-MAD relaxed 72 starts, and then 32 changes to the lowest. Another learned potential relaxed the lowest again. DFT relaxed 3 of the proposed structures.", "reaction": "Rh(solid) + 7 CH4(g) → Rh(EtCp)* + 9.5 H2(g)", "its_energy_eV": {"covered": {"rev-vdW-DF2": 5.6, "r²SCAN+rVV10": 6.29, "optB88-vdW": 5.52, "RPBE": 7.48, "range": "1.96 eV, 31% of their mean size (0.77 eV without RPBE)", "signs": "agree"}, "clean": {"rev-vdW-DF2": 5.96, "r²SCAN+rVV10": 6.61, "optB88-vdW": 5.88, "RPBE": 7.77}}, "rise_from_the_clean_face_eV": {"rev-vdW-DF2": -0.36, "r²SCAN+rVV10": -0.33, "optB88-vdW": -0.36, "RPBE": -0.29, "range": "0.07 eV, 21% of their mean size (0.03 eV without RPBE)", "signs": "agree"}, "in_rev-vdW-DF2": {"bonded": "Rh to 3 Rh; Rh to a spectator's N", "bonded_on_the_clean_face": "Rh to 3 Rh", "bonds_to_the_slab_Å": {"Rh1–Rh(s)": [2.67, 2.71, 2.72]}, "own_bonds_Å": {"C2–C6": 1.53, "Rh1–C9": 2.21, "C6–C9": 1.5, "Rh1–C10": 2.19, "C9–C10": 1.44, "Rh1–C12": 2.2, "C10–C12": 1.43, "Rh1–C14": 2.2, "C12–C14": 1.44, "Rh1–C16": 2.21, "C9–C16": 1.44, "C14–C16": 1.43}, "bader_charge_e": 0.56, "bader_charges_e": {"Rh1": 0.48, "C2": 0.03, "C6": 0.07, "C9": -0.06, "C10": -0.09, "C12": -0.08, "C14": -0.07, "C16": -0.08}, "work_function_eV": {"the_layer_alone": 5.8, "with_it": 4.3}, "wavenumbers_cm-1": "43 49 65 74 106 121 162 171 215 264 324 344 376 423 553 572 627 763 804 806 824 860 882 895 967 1015 1031 1041 1043 1053 1192 1214 1246 1295 1339 1352 1363 1387 1416 1436 1445 1451 2903 2931 2968 2996 3015 3125 3136 3141 3152", "to_the_nearest_spectators_Å": ["Rh1–N(l) 1.95", "H7–N(l) 2.51", "H13–N(l) 2.60"], "structure_Å": "Rh1 0.00 0.00 2.14; C2 2.87 1.64 3.86; H3 2.95 1.25 2.83; H4 3.63 2.42 3.98; H5 3.11 0.82 4.56; C6 1.47 2.21 4.11; H7 1.29 3.05 3.42; H8 1.41 2.62 5.14; C9 0.36 1.22 3.95; C10 -0.96 1.51 3.42; H11 -1.28 2.47 3.04; C12 -1.74 0.31 3.45; H13 -2.76 0.20 3.09; C14 -0.92 -0.73 4.00; H15 -1.21 -1.77 4.14; C16 0.36 -0.17 4.32; H17 1.21 -0.72 4.72; Rh(s) 0.02 -1.66 -0.02; Rh(s) -1.27 0.77 -0.07; Rh(s) 1.43 0.73 -0.04; N(l) 1.41 -0.85 1.09; N(l) 1.42 3.83 1.05; N(l) -3.99 -0.85 1.05"}, "run_times": ["a search for a fragment's layers with the learned potential PET-MAD (84 atoms): 974 s on 16 vCPUs (AMD EPYC).", "anneals by molecular dynamics, and relaxations with a learned potential, and not DFT (68 atoms): 95 s on one shared H100.", "relaxations with a learned potential, and not DFT, 2 runs (68 to 85 atoms): 1 s each on one shared H100.", "rev-vdW-DF2 relaxation of a slab in our DFT code, 7 runs (68 to 85 atoms): 28 to 521 s each on 16 vCPUs (AMD EPYC, Intel Xeon).", "rev-vdW-DF2 single point on a slab in our DFT code, with a search for lower electronic states, 4 runs (68 to 85 atoms): 26 to 694 s each on 16 vCPUs (AMD EPYC, Intel Xeon).", "a search for a fragment's poses with the learned potential PET-MAD (81 atoms): 461 s on 16 vCPUs (AMD EPYC).", "a search for a fragment's poses among spectators with the learned potential PET-MAD (85 atoms): 492 s on 16 vCPUs (Intel Xeon).", "r²SCAN+rVV10 single point on a slab in our DFT code, with a search for lower electronic states, 2 runs (68 to 85 atoms): 151 to 207 s each on 16 vCPUs (AMD EPYC, Intel Xeon).", "optB88-vdW single point on a slab in our DFT code, with a search for lower electronic states, 2 runs (68 to 85 atoms): 60 to 140 s each on 16 vCPUs (Intel Xeon).", "RPBE single point on a slab in our DFT code, with a search for lower electronic states, 2 runs (68 to 85 atoms): 53 to 93 s each on 16 vCPUs (AMD EPYC, Intel Xeon).", "rev-vdW-DF2 force constants of an adsorbate by finite differences in our DFT code, 3 runs (85 atoms): 550 to 681 s each on 16 vCPUs (AMD EPYC)."]}